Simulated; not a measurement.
{"formula": "CuN3", "space_group": "I4_1/amd", "property": "vacancy", "of": {"defect": "Cu vacancy", "charge": 0}, "method": {"name": "r²SCAN+rVV10 supercell, relaxed in a fixed cell", "program": "dft", "known_error": "In 25 pure metals the vacancy's energy was 0.3 eV from the measured one on average and up to 1.1 eV off, and five vacancies other than O's in compounds with a gap were 0.2 to 1.1 eV too low; no alloy or metallic compound was checked, and of magnetic compounds only two oxides, whose O vacancies were 0.3 and 0.9 eV too high."}, "notes": ["Only the neutral defect was calculated, though in a crystal with a gap a charged one may cost less.", "The remaining notes are on the crystal's structure and ground state.", "r²SCAN makes azides too stable beside N₂. So an azide can seem stable though the real one would release energy by giving off N₂."], "caution": "The crystal's structure or ground state is in some doubt; see the notes after the results.", "values": {"formation_energy_with_its_atom_put_in_its_element_eV": null, "element_as": null, "change_of_net_moment_muB": null}, "structure": {"origin_choice": 2, "cell": {"a": 7.915, "c": 5.811}, "sites": [["Cu", "8c", 0, 0, 0], ["N", "8d", 0, 0, 0.5], ["N", "16h", 0, 0.0653, 0.6824]], "relaxed_in": "r²SCAN+rVV10", "starting_structure": "a calculated one from the Materials Project"}, "ground_state": {"method": "r²SCAN+rVV10", "program": "dft", "energy_above_hull_meV_per_atom": 598, "magnetic_order": "none"}, "notes_on_the_results": {"notes": ["Its energy isn't settled. Of the 49 atoms over 5.2 Å away, it moves 3 by more than the 0.5 Å that is allowed. The largest such move is N's 0.57 Å, so the supercell may be too small for it, or the crystal unstable. The crystal itself has a lower form, into which the defect lets it relax. With the atom put back, the supercell of 96 atoms relaxes to 46 meV per atom under the crystal, or 4.45 eV in all. There N has moved furthest, by 0.45 Å, and to within 0.1 Å the space group is I-42d. In a supercell of 96 atoms that repeats every 10.4 Å, the calculation gave −0.18 eV for the vacancy, against fcc Cu (space group Fm-3m). That is after 0.18 eV was taken off, by an estimate, for electrons or holes that crowd the bands. The vacancy is set against the supercell relaxed without it, which lies 4.45 eV under the undistorted crystal. The cell's net moment changed by 0.93 μB. A lone vacancy's energy in this crystal may be very different, so nothing here counts as a value. A learned potential (PET-OMat) finds the crystal itself ready to distort, as DFT does, so DFT started from the undistorted crystal. There was no general search for other minima, and one may be lower. Four further starting structures for DFT had a new bond between two of the vacancy's anions. One of those gave the lowest form, though those anions moved apart again. Its lead over the other forms may include the crystal's own gain.", "The remaining notes are on the crystal's structure and ground state.", "The crystal's relaxation began in space group I4_1/a with 16 atoms in the primitive cell, and ended within 0.03 Å of the higher symmetry of space group I4_1/amd.", "The crystal's strongest bonds, judged by their lengths, formed chains before its relaxation, and now form a three-dimensional network.", "At its size, the gap in r²SCAN+rVV10 is typically 20 to 40% too narrow, by our tests, and can be under half the real one."]}, "run_times": {"this_property": ["The learned potential PET-OMat, relaxations of a supercell with a vacancy (95 atoms, 1 defect position): 5.9 min on 16 vCPUs (AMD EPYC).", "r²SCAN+rVV10 relaxation in a fixed cell, 2 runs (95 atoms, 8 k-points): 51 s (13 steps) and 64 s (spin-polarised, 2 steps) on 16 vCPUs (AMD EPYC).", "r²SCAN+rVV10 single point, 2 runs (95 atoms, 8 k-points, spin-polarised): 39 to 60 s each on 16 vCPUs (AMD EPYC).", "r²SCAN+rVV10 single point, 2 runs (16 atoms): 11 s (48 k-points) and 12 s (96 k-points) on 4 vCPUs (Intel Xeon Platinum 8375C).", "r²SCAN+rVV10 relaxation in a fixed cell, 9 runs (8 k-points): from 63 s to 1.7 min (both of those: 95 atoms, 13 steps) on 16 vCPUs (AMD EPYC), summing to 11 min.", "r²SCAN+rVV10 single point, 10 runs: from 29 s (95 atoms, 8 k-points, spin-polarised) to 91 s (95 atoms, 16 k-points, spin-polarised) on 16 vCPUs (AMD EPYC), summing to 8.6 min.", "Together these used 7.9 vCPU-hours.", "Its runs, timed or not, include those on the perfect crystal, but not any shared ones behind its element's energy."]}}